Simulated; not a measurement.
{"formula": "NaAsS2", "space_group": "P2_1/c", "property": "relaxed structure and ground state", "method": {"name": "r²SCAN-L", "program": "VASP 6.6.1", "in_general": "The crystal is relaxed with density functional theory in VASP, a plane-wave PAW code, using r²SCAN-L, a meta-GGA functional that takes the density's Laplacian in place of the orbitals' kinetic energy, with spin. DFT starts from a learned potential's guess (PET-MAD or PET-OMat) where that lies near the starting structure, and from the starting structure too where the guess goes far. A few collinear magnetic orders are tried wherever a moment survives, and the relaxation keeps the starting symmetry unless such an order lowers it. All this is at 0 K, for perfectly ordered crystals, without zero-point energy, spin–orbit coupling, a Hubbard U or long-range dispersion forces. VASP gives the energies, forces and stresses, and our own optimiser moves the atoms and the cell, with the stress corrected for the finite cutoff. With moments it converges badly in VASP at these settings. In our tests on 16 small magnets a tenth of its runs failed, and only four crystals had a result after four or more hours on 16 CPUs. Four elements that it doesn't take here converged in it to energies that seem too low by over 0.1 eV per atom, and a compound could do the same.", "caveats": ["In our tests this functional took one or more elements, which it isn't run on, to energies that seem too low by over 0.1 eV per atom. A compound could do the same."]}, "values": {"volume_Å3_per_atom": 23.44, "density_g_per_cm3": 2.87, "formation_energy_eV_per_atom": -0.706, "band_gap_eV": 1.38, "least_direct_gap_eV": 1.38, "magnetic_order": "none"}, "structure": {"cell": {"a": 5.819, "b": 11.511, "c": 5.6, "beta": 89.86}, "sites": [["Na", "4e", 0.0003, 0.1243, 0.2583], ["As", "4e", 0.4423, 0.1434, 0.7404], ["S", "4e", 0.0689, 0.1259, 0.759], ["S", "4e", 0.4944, 0.6598, 0.1743]], "relaxed_in": "r²SCAN-L", "starting_structure": "a measured one from the Crystallography Open Database", "before_relaxation": {"space_group": "P2_1/c", "cell": {"a": 5.859, "b": 11.291, "c": 5.569, "beta": 92.95}, "sites": [["Na", "4e", 0.0095, 0.1246, 0.2687], ["As", "4e", 0.4606, 0.1416, 0.7779], ["S", "4e", 0.0922, 0.1242, 0.7753], ["S", "4e", 0.4768, 0.6607, 0.1303]]}}, "measured": ["Measured at an unlisted temperature: a = 5.859 Å, b = 11.291 Å, c = 5.569 Å and β = 92.95° (Palazzi and Jaulmes, Acta Crystallographica B 33, 908, 1977; COD 2107325). The relaxed volume is 1.9% larger. In the measured cell, the relaxed fractional coordinates put every atom within 0.27 Å of its measured place."], "notes_on_the_results": {"notes": ["Relaxed NaAsS₂: space group P2_1/c, 16 atoms in the primitive cell, 23.44 Å³ per atom, 2.87 g/cm³", "Neighbours: Na has 6 S at 2.82 to 2.99 Å [NaS₆ octahedron, angles 74 to 106°]. As has 3 S (1 at 2.18, 1 at 2.35 and 1 at 2.36 Å) [AsS₃ trigonal pyramid]. S1 has 1 As at 2.18 Å and 4 Na at 2.82 to 2.91 Å. S2 has 2 As at 2.35 and 2.36 Å (105° apart) and 2 Na at 2.93 and 2.99 Å. The shortest Na–Na distance is 3.94 Å.", "DFT ends in this structure both from the starting structure and from a learned potential's guess.", "Formation energy: −0.706 eV per atom, from bcc Na (space group Im-3m), grey As (space group R-3m) and orthorhombic S₈ (space group Fddd).", "Magnetism: no moments survive from a start with parallel spins.", "Band gap (r²SCAN-L): 1.38 eV, direct, at the zone-boundary point k = (0.5, 0, 0). Here k is in the reciprocal axes of the conventional cell."]}, "run_times": {"this_calculation": ["VASP, r²SCAN-L single point, 3 runs (16 atoms): from 2.3 min to 4.5 min (both of those: 16 k-points, spin-polarised, light settings) on 16 vCPUs, summing to 11 min.", "The learned potential PET-OMat, finite-difference Hessian to precondition DFT's relaxation, 3 runs (16 atoms): 8 to 9 s each on 4 vCPUs, summing to 26 s.", "VASP, r²SCAN-L relaxation, 3 runs (16 atoms): from 6.5 min (8 k-points, 5 steps) to 10 min (16 k-points, 4 steps) on 16 vCPUs, summing to 25 min.", "VASP, r²SCAN-L single point with band energies (16 atoms, 24 k-points, bands at 82 k-points): 7.5 min on 16 vCPUs (AMD EPYC).", "Together these used 12 vCPU-hours."]}}